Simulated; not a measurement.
{"material": "amorphous SiO₂/largely crystalline HfO₂ with an oxide layer of 75% Ba and 25% Lu", "family": "dipole layers between amorphous silica and largely crystalline hafnia", "design": {"dopant": "Ba", "codopant": "Lu", "share": 25}, "added_cations_1e14_per_cm2": {"Ba": 5.44, "Lu": 1.81}, "method": "Learned potentials made this structure. NEP89 quenched the two films, and PET-MAD relaxed them, and then, with every mass set to 25 u, melted the middle of the stack at 5000 K, held it at 3200 K for 4.5 ps, cooled it to 1400 K in 9 ps and then to 100 K, and relaxed it. r²SCAN at 500 eV (PAW, Γ point, dipole correction) then relaxed it for up to 12 steps, towards 0.12 eV/Å. Atoms tagged 0 stayed where the potentials put them, and those tagged 2 moved as one body. The undoped stacks' and crystalline oxides' values were calculated beforehand in the DFT code, with the same PAW files. A threshold shift is the vacuum step of a blank, which is the same stack with a layer of HfO₂, less this stack's.", "check_against_measurements": "This method missed its check: for six elements, differences between mean shifts were 0.32 V off, where 0.25 was allowed and predicting no change gives 0.44. That supports a large change's direction, and not its size. The other quantities are unchecked. No measured shift was compared for Ba. No measured shift was compared for Lu.", "limits": "There is no silicon channel, gate metal or fixed charge, and the layer was put at the interface by hand. The potentials have no explicit long-range electrostatics. PET-MAD's energies favour large dipoles more than r²SCAN's do, so it probably exaggerates differences between layers. The slab's free faces can set its gap. The melt's height is fixed by an assumed volume for each oxide, which the added thickness mostly repeats.", "note": "This is one small glass. Its step scatters from glass to glass by 0.6 to 1.2 V, depending on the layer, so only the mean of many is a prediction. A state's shares are as the DFT code divides it among the atoms, and another division would give other shares.", "zero_of_the_shifts": "The blank only adds HfO₂ to HfO₂, which should shift nothing, yet its vacuum step lies 0.26 ± 0.05 V from that of the stack with no layer, for an unknown cause. So the zero of these shifts is unsure by about that much, and those from the blank were mostly more negative than the measured ones.", "threshold_shift_of_all_cells_V": {"mean": -1.091, "standard_error": 0.083, "cells": 128, "mean_from_the_stack_with_no_layer": -0.827}, "r2SCAN": {"vacuum_step_hafnia_less_silica_eV": -0.944, "slab_gap_eV": 3.826, "highest_filled_state_shares": {"O": 0.81, "Si": 0.0, "Hf": 0.0, "Ba": 0.09, "Lu": 0.1}, "lowest_empty_state_shares": {"O": 0.42, "Si": 0.0, "Hf": 0.56, "Ba": 0.02, "Lu": 0.0}, "threshold_shift_V": -0.024, "largest_force_left_eV_per_angstrom": 0.059, "dopants": {"Ba": {"effective_coordination_number": 5.89, "oxygen_bond_angstrom": 2.73, "share_of_its_oxygens_on_Si": 0.44, "share_of_its_oxygens_on_Hf": 0.52}, "Lu": {"effective_coordination_number": 5.48, "oxygen_bond_angstrom": 2.228, "share_of_its_oxygens_on_Si": 0.58, "share_of_its_oxygens_on_Hf": 0.33}}, "Si_O_Si_bridges": 45, "oxygens_on_one_Si": 7, "O_O_bonds": 0}, "structure_from_the_learned_potentials": {"cell_angstrom": [10.5, 10.5, 29.0], "elements": "O O O Si O O Si O O Si Si Si O O Si Si O Si O Si O Si Si Si O O Si O Si O O O Si Si O O Si O O Si O O Si O O O O O O O O O O Si O Si Si O O Si O O O O O O O O Si O O O O Hf Hf O O O O O O O O Hf Hf O O Hf O O O Hf O O O O Hf Hf O O O O Hf O Hf O O O Hf O Hf Hf O O O O O Hf Hf Hf O O O Hf Hf O O Hf O Hf O O O Hf O Hf O O O O Hf O Hf O Ba O Ba Ba O Ba O Ba O Lu O O O Lu O O Ba", "tags": "01101111001111000100001000001101110101111011110100001100111001111000101021211221222121121211111111222211122221221211122112212211122222112112221111111111111111111", "positions_angstrom": [[9.99, 1.163, 5.259], [7.919, 4.301, 10.358], [0.708, 8.827, 13.935], [6.334, 0.602, 7.049], [10.262, 8.566, 9.207], [7.712, 8.614, 13.223], [8.002, 4.547, 12.042], [8.881, 7.575, 11.079], [8.33, 4.993, 7.752], [7.31, 4.896, 9.016], [10.258, 2.088, 9.221], [5.558, 7.479, 9.727], [8.211, 10.01, 10.523], [10.439, 3.534, 9.833], [10.016, 8.405, 7.64], [2.273, 7.023, 6.869], [2.165, 5.665, 5.971], [7.519, 7.663, 11.957], [5.89, 4.426, 8.335], [10.462, 2.546, 6.048], [2.137, 4.033, 8.041], [7.879, 7.685, 5.826], [3.2, 3.937, 11.59], [8.198, 4.75, 6.135], [9.816, 9.944, 7.139], [5.176, 10.099, 6.497], [4.969, 8.501, 6.719], [7.59, 0.715, 6.031], [5.665, 2.39, 12.011], [6.724, 6.417, 9.372], [8.616, 7.689, 7.263], [4.038, 2.575, 11.812], [0.408, 4.438, 11.063], [9.464, 8.954, 10.539], [2.608, 6.528, 8.394], [8.046, 3.872, 13.575], [9.007, 10.452, 5.814], [1.625, 3.693, 11.879], [3.461, 4.464, 10.092], [7.49, 0.737, 9.785], [2.321, 10.087, 11.887], [3.49, 7.952, 6.275], [4.017, 6.733, 12.272], [3.645, 5.153, 12.598], [8.679, 1.751, 9.417], [5.861, 1.641, 13.414], [8.546, 9.016, 5.062], [9.693, 4.794, 12.017], [6.987, 0.029, 8.414], [0.841, 7.789, 6.918], [8.214, 6.169, 5.292], [1.482, 3.083, 5.688], [4.294, 6.954, 10.669], [2.119, 9.118, 13.225], [6.249, 7.796, 5.981], [5.566, 3.624, 6.936], [2.322, 5.175, 9.19], [5.173, 6.996, 13.361], [0.738, 1.132, 10.133], [2.477, 4.132, 6.456], [10.492, 2.224, 7.631], [6.415, 1.469, 10.793], [6.315, 8.288, 10.975], [10.379, 9.712, 11.586], [2.793, 7.68, 12.787], [5.664, 2.043, 7.249], [4.088, 3.887, 6.308], [4.992, 8.235, 8.308], [0.949, 0.449, 11.631], [6.736, 4.058, 5.888], [1.145, 5.635, 10.229], [9.41, 3.754, 5.705], [3.663, 0.257, 21.924], [8.89, 0.035, 19.824], [2.25, 5.514, 22.409], [4.667, 4.986, 15.744], [0.738, 9.093, 16.709], [8.871, 2.015, 23.888], [8.873, 9.011, 23.89], [4.96, 5.523, 19.451], [1.135, 0.264, 22.124], [6.386, 3.766, 22.124], [0.813, 9.015, 23.936], [5.8, 5.457, 17.33], [10.167, 0.264, 23.516], [2.584, 0.22, 18.259], [2.14, 7.258, 18.409], [2.251, 9.014, 22.409], [5.232, 3.444, 17.925], [8.872, 5.516, 23.891], [9.338, 0.797, 15.342], [8.858, 3.962, 19.756], [7.981, 2.004, 20.226], [0.067, 3.442, 18.794], [7.626, 5.487, 20.32], [4.828, 7.291, 17.632], [3.802, 7.223, 19.646], [6.5, 1.967, 18.648], [8.914, 7.258, 21.931], [3.621, 9.012, 23.882], [8.915, 0.259, 21.933], [0.813, 2.015, 23.937], [1.198, 9.202, 18.6], [2.49, 9.068, 20.288], [1.188, 5.315, 18.49], [6.387, 0.266, 22.123], [3.662, 3.761, 21.926], [1.134, 3.764, 22.121], [4.915, 7.264, 23.511], [2.517, 5.444, 20.263], [7.503, 9.015, 22.416], [2.249, 2.015, 22.408], [7.649, 0.205, 18.289], [6.061, 2.014, 23.937], [5.144, 2.034, 20.131], [7.789, 3.576, 18.131], [9.991, 8.71, 19.53], [4.914, 0.263, 23.509], [10.167, 3.763, 23.515], [1.448, 1.996, 18.395], [1.446, 1.967, 16.397], [1.136, 7.263, 22.123], [6.388, 7.266, 22.125], [3.956, 3.783, 19.767], [4.915, 3.764, 23.51], [6.061, 5.514, 23.938], [7.617, 9.013, 20.365], [6.19, 9.07, 17.884], [4.93, 8.95, 19.648], [7.501, 2.015, 22.415], [3.62, 2.012, 23.879], [3.622, 5.515, 23.88], [0.814, 5.513, 23.935], [10.167, 7.263, 23.515], [2.55, 2.015, 20.209], [8.56, 7.252, 19.78], [3.664, 7.26, 21.924], [5.166, 0.517, 18.029], [9.969, 5.8, 19.42], [8.912, 3.762, 21.933], [7.502, 5.515, 22.418], [6.061, 9.016, 23.937], [3.93, 0.242, 19.778], [6.417, 9.181, 16.006], [8.519, 0.932, 13.134], [0.611, 1.244, 12.981], [9.419, 3.592, 15.858], [8.822, 8.167, 15.585], [6.221, 3.915, 12.04], [3.89, 2.473, 15.828], [2.935, 9.842, 14.457], [2.603, 7.147, 15.747], [7.221, 5.608, 15.922], [0.796, 0.223, 15.225], [7.566, 7.531, 18.091], [0.106, 0.594, 18.972], [7.407, 6.08, 12.406], [6.156, 5.199, 14.112], [2.62, 3.776, 18.219], [0.747, 5.517, 16.624], [5.395, 9.625, 13.792]]}, "structure_after_r2SCAN": {"cell_angstrom": [10.5, 10.5, 29.0], "elements": "O O O Si O O Si O O Si Si Si O O Si Si O Si O Si O Si Si Si O O Si O Si O O O Si Si O O Si O O Si O O Si O O O O O O O O O O Si O Si Si O O Si O O O O O O O O Si O O O O Hf Hf O O O O O O O O Hf Hf O O Hf O O O Hf O O O O Hf Hf O O O O Hf O Hf O O O Hf O Hf Hf O O O O O Hf Hf Hf O O O Hf Hf O O Hf O Hf O O O Hf O Hf O O O O Hf O Hf O Ba O Ba Ba O Ba O Ba O Lu O O O Lu O O Ba", "tags": "01101111001111000100001000001101110101111011110100001100111001111000101021211221222121121211111111222211122221221211122112212211122222112112221111111111111111111", "positions_angstrom": [[9.99, 1.163, 5.259], [7.983, 4.244, 10.294], [0.668, 8.632, 13.659], [6.334, 0.602, 7.049], [10.302, 8.534, 9.195], [7.765, 8.553, 13.129], [8.076, 4.484, 11.956], [8.907, 7.486, 11.013], [8.33, 4.993, 7.752], [7.31, 4.896, 9.016], [10.356, 1.995, 9.221], [5.57, 7.446, 9.695], [8.142, 9.85, 10.465], [10.514, 3.392, 9.942], [10.016, 8.405, 7.64], [2.273, 7.023, 6.869], [2.165, 5.665, 5.971], [7.542, 7.586, 11.89], [5.89, 4.426, 8.335], [10.462, 2.546, 6.048], [2.137, 4.033, 8.041], [7.879, 7.685, 5.826], [3.256, 3.829, 11.555], [8.198, 4.75, 6.135], [9.816, 9.944, 7.139], [5.176, 10.099, 6.497], [4.969, 8.501, 6.719], [7.59, 0.715, 6.031], [5.699, 2.331, 11.971], [6.768, 6.418, 9.345], [8.616, 7.689, 7.263], [4.07, 2.443, 11.7], [0.463, 4.413, 11.079], [9.454, 8.888, 10.501], [2.608, 6.528, 8.394], [8.136, 3.67, 13.386], [9.007, 10.452, 5.814], [1.684, 3.723, 11.935], [3.457, 4.408, 10.07], [7.533, 0.659, 9.788], [2.324, 9.748, 11.634], [3.49, 7.952, 6.275], [4.062, 6.568, 12.191], [3.847, 4.969, 12.571], [8.801, 1.603, 9.504], [5.863, 1.652, 13.415], [8.546, 9.016, 5.062], [9.739, 4.856, 11.975], [6.987, 0.029, 8.414], [0.841, 7.789, 6.918], [8.214, 6.169, 5.292], [1.482, 3.083, 5.688], [4.338, 6.819, 10.595], [2.107, 8.794, 12.983], [6.249, 7.796, 5.981], [5.566, 3.624, 6.936], [2.338, 5.166, 9.181], [5.157, 6.945, 13.304], [0.927, 1.014, 9.989], [2.477, 4.132, 6.456], [10.492, 2.224, 7.631], [6.472, 1.386, 10.802], [6.297, 8.221, 10.969], [10.312, 9.772, 11.49], [2.679, 7.309, 12.582], [5.664, 2.043, 7.249], [4.088, 3.887, 6.308], [4.992, 8.235, 8.308], [1.081, 0.299, 11.48], [6.736, 4.058, 5.888], [1.144, 5.593, 10.193], [9.41, 3.754, 5.705], [3.882, -0.052, 21.636], [9.093, -0.271, 19.535], [2.469, 5.205, 22.121], [4.808, 4.932, 15.644], [0.931, 8.862, 16.428], [9.09, 1.706, 23.6], [9.092, 8.702, 23.601], [5.163, 5.326, 19.245], [1.354, -0.045, 21.835], [6.605, 3.456, 21.836], [1.032, 8.706, 23.647], [6.049, 5.381, 17.185], [10.386, -0.046, 23.228], [2.798, -0.073, 17.984], [2.283, 6.979, 18.155], [2.47, 8.705, 22.121], [5.554, 3.29, 17.724], [9.091, 5.206, 23.603], [9.507, 0.625, 15.143], [9.101, 3.646, 19.469], [8.175, 1.697, 19.953], [0.363, 3.165, 18.628], [7.844, 5.144, 20.039], [4.93, 7.135, 17.441], [3.959, 7.004, 19.391], [6.732, 1.7, 18.369], [9.133, 6.949, 21.643], [3.84, 8.702, 23.594], [9.134, -0.05, 21.644], [1.032, 1.706, 23.648], [1.379, 8.92, 18.307], [2.664, 8.77, 20.01], [1.42, 5.019, 18.217], [6.606, -0.043, 21.835], [3.881, 3.452, 21.637], [1.353, 3.455, 21.833], [5.134, 6.955, 23.222], [2.72, 5.146, 19.978], [7.722, 8.706, 22.128], [2.468, 1.706, 22.12], [7.858, -0.099, 18.011], [6.28, 1.705, 23.649], [5.37, 1.771, 19.85], [8.137, 3.179, 17.824], [10.114, 8.396, 19.11], [5.133, -0.046, 23.221], [10.386, 3.454, 23.227], [1.67, 1.695, 18.146], [1.641, 1.719, 16.159], [1.355, 6.954, 21.834], [6.607, 6.956, 21.837], [4.212, 3.539, 19.494], [5.134, 3.454, 23.222], [6.28, 5.204, 23.65], [7.812, 8.704, 20.064], [6.371, 8.819, 17.701], [5.125, 8.718, 19.456], [7.72, 1.706, 22.127], [3.839, 1.703, 23.591], [3.84, 5.206, 23.592], [1.033, 5.204, 23.647], [10.386, 6.954, 23.226], [2.777, 1.719, 19.943], [8.731, 6.923, 19.497], [3.883, 6.95, 21.636], [5.369, 0.267, 17.762], [10.123, 5.513, 18.999], [9.131, 3.453, 21.644], [7.721, 5.206, 22.129], [6.28, 8.707, 23.648], [4.136, 0.001, 19.506], [6.584, 8.87, 15.825], [8.632, 0.882, 12.994], [0.874, 1.116, 12.839], [9.658, 3.407, 15.602], [9.014, 7.91, 15.323], [6.242, 3.852, 11.935], [4.049, 2.456, 15.655], [2.997, 9.456, 14.184], [2.862, 6.921, 15.518], [7.405, 5.404, 15.692], [0.956, 0.024, 14.979], [7.559, 7.062, 17.888], [0.331, 0.305, 18.76], [7.43, 6.002, 12.339], [6.192, 5.07, 13.981], [2.89, 3.459, 17.947], [1.062, 5.156, 16.336], [5.48, 9.573, 13.721]]}, "run_times": ["melt and quench of 2 cells with the learned potential PET-MAD, 64 runs (161 atoms): 1,954 to 5,116 s each on 4 vCPUs (AMD EPYC, Intel Xeon).", "r²SCAN relaxation, 128 runs (161 atoms): 110 to 1,022 s each on 16 vCPUs (AMD EPYC, Intel Xeon).", "HSE06 single point, 4 runs (161 atoms): 421 to 685 s each on 16 vCPUs (AMD EPYC, Intel Xeon)."]}